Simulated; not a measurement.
{"formula": "NiPd4Zn3", "space_group": "P4/mmm", "property": "electric field gradients and quadrupole couplings", "method": {"name": "r²SCAN", "program": "our DFT code", "known_error": "In our tests on 74 crystals, none a known magnet or with a U, 83 quadrupole couplings lay typically 10% from the measured ones, but small ones can be far off, and in four salts with nearly degenerate d orbitals Fe's Mössbauer splittings were mostly 1.6 to 3 times too large."}, "notes": ["The gradients are for atoms at rest. Vzz is the tensor's principal value of largest size. A coupling is the size of eQVzz/h, for the isotope's tabulated quadrupole moment Q (Stone, IAEA, INDC(NDS)-0833, 2021). A site's number counts its element's sites in the structure's order.", "The gradient at Pd is what is left of large parts that cancel. In our repeats of gradients over 0.3 × 10²¹ V/m² that passed our other checks, our DFT code's and VASP's sizes differed by over a quarter at 3 of 36 sites of Pd and 12 of 55 of Pt.", "The gradient at Ni is less sure than the known error says. In our repeats of gradients over 0.3 × 10²¹ V/m² that passed our other checks, our DFT code's and VASP's sizes differed by over a quarter at 17 of 48 sites of Ni and 12 of 44 of Ir, against 4% of all others.", "The gradients are those of the magnetic state, whose order, uneven filling of the orbitals or slight distortion can give a site a gradient or an asymmetry that the structure's symmetry forbids. Where it makes a site's atoms differ, the largest is given. An NQR line leaves out the hyperfine field of that order, which would split it.", "The remaining notes are on the crystal's structure and ground state.", "r²SCAN can give a metal moments that are too large, or that the real one lacks, and can choose the wrong order."], "caution": "Some of these results are doubtful; see the notes after them.", "values": {"sites": {"Ni": {"Vzz_1e21_V_per_m2": -3.24, "asymmetry": 0.0, "isotope": "61Ni", "quadrupole_coupling_size_MHz": 12.7, "highest_NQR_line_MHz": 6.34}, "Pd": {"Vzz_1e21_V_per_m2": 1.35, "asymmetry": 0.72, "isotope": "105Pd", "quadrupole_coupling_size_MHz": 21.6, "highest_NQR_line_MHz": 5.99}, "Zn1": {"Vzz_1e21_V_per_m2": -0.26, "asymmetry": 0.0, "Vzz_axis": "along c", "isotope": "67Zn", "quadrupole_coupling_size_MHz": 0.778, "highest_NQR_line_MHz": 0.234}, "Zn2": {"Vzz_1e21_V_per_m2": 0.94, "asymmetry": 0.0, "Vzz_axis": "along c", "isotope": "67Zn", "quadrupole_coupling_size_MHz": 2.78, "highest_NQR_line_MHz": 0.835}, "Zn3": {"Vzz_1e21_V_per_m2": 0.37, "asymmetry": 0.0, "Vzz_axis": "along c", "isotope": "67Zn", "quadrupole_coupling_size_MHz": 1.11, "highest_NQR_line_MHz": 0.332}}}, "structure": {"cell": {"a": 4.313, "c": 5.856}, "sites": [["Ni", "1a", 0, 0, 0], ["Pd", "4i", 0, 0.5, 0.248], ["Zn", "1b", 0, 0, 0.5], ["Zn", "1c", 0.5, 0.5, 0], ["Zn", "1d", 0.5, 0.5, 0.5]], "relaxed_in": "r²SCAN", "starting_structure": "a calculated one from the Alexandria database"}, "ground_state": {"method": "r²SCAN", "program": "our DFT code", "energy_above_hull_meV_per_atom": 37, "magnetic_order": "ferromagnetic"}, "notes_on_the_results": {"notes": ["At Zn1, a coarser mesh of k-points changes the gradient by 8%.", "At Zn3, a coarser mesh of k-points changes the gradient by 7%.", "At Ni and Pd, a coarser mesh of k-points may change the gradient by up to a quarter, or by 0.04 × 10²¹ V/m² where it is small."]}, "run_times": {"this_property": ["Our DFT code, r²SCAN single point with electric field gradients, 2 runs (8 atoms, spin-polarised): 46 s (1,694 k-points) and 70 s (3,528 k-points) on 16 vCPUs (AMD EPYC)."]}}